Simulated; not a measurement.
{"formula": "La2YMgO", "space_group": "P4/mmm", "property": "relaxed structure and formation energy", "method": {"name": "r²SCAN+rVV10", "program": "dft"}, "notes": ["A learned potential took the relaxation's first steps, and DFT finished it. No distortion of lower symmetry was looked for, except any that an order of spins or orbitals brings, so the crystal may be unstable against one.", "The hull is built from a list of measured and predicted phases of these elements, in the same method. Most of those were relaxed by a learned potential and then loosely by DFT, which in a few left the potential's cell as it was.", "In our tests the cohesive energies of 22 transition metals missed by 0.4 eV per atom on average, and a compound carries its elements' errors in proportion.", "The states at the Fermi level are averaged over about 0.1 eV.", "Our list of phases has no other structure of this formula, so none was compared."], "structure": {"cell": {"a": 5.172, "c": 4.721}, "sites": [["La", "2e", 0, 0.5, 0.5], ["Y", "1a", 0, 0, 0], ["Mg", "1c", 0.5, 0.5, 0], ["O", "1b", 0, 0, 0.5]], "relaxed_in": "r²SCAN+rVV10", "before_relaxation": {"source": "a calculated one from the Alexandria database", "space_group": "P4/mmm", "cell": {"a": 5.186, "c": 4.746}, "sites": [["La", "2e", 0, 0.5, 0.5], ["Y", "1a", 0, 0, 0], ["Mg", "1c", 0.5, 0.5, 0], ["O", "1b", 0, 0, 0.5]]}}, "values": {"formation_energy_eV_per_atom": -1.318, "energy_above_hull_meV_per_atom": 38, "cohesive_energy_eV_per_atom": 4.81, "band_gap_eV": 0.0, "states_at_fermi_level_per_eV_per_atom": 0.85, "unenhanced_sommerfeld_coefficient_mJ_per_K2_per_mol_of_atoms": 2.01, "density_g_per_cm3": 5.35, "volume_Å3_per_atom": 25.26, "magnetic_order": "none", "dimensions_of_bonding": 3, "is_polar": false, "nearest_neighbours_Å": {"Y–O": 2.36, "La–O": 2.59, "La–Mg": 3.5}, "neighbours": {"La": "2 O at 2.59 Å (180° apart), 4 Y at 3.50 Å, 4 Mg at 3.50 Å and 4 La at 3.66 Å", "Y": "2 O at 2.36 Å (180° apart), 8 La at 3.50 Å and 4 Mg at 3.66 Å", "Mg": "8 La at 3.50 Å and 4 Y at 3.66 Å [cuboctahedron]", "O": "2 Y at 2.36 Å and 4 La at 2.59 Å [OY₂La₄ octahedron]"}, "lowest_mixture_of_other_formulas": [{"formula": "La4Mg", "space_group": "I4/mmm", "share_of_atoms": 0.476, "formation_energy_eV_per_atom": -0.056, "structure_is_from": "the Materials Project"}, {"formula": "Y2O3", "space_group": "Ia-3", "share_of_atoms": 0.333, "formation_energy_eV_per_atom": -3.922, "structure_is_from": "the Materials Project"}, {"formula": "YMg", "space_group": "Pm-3m", "share_of_atoms": 0.133, "formation_energy_eV_per_atom": -0.111, "structure_is_from": "the Materials Project"}, {"formula": "LaMg2", "space_group": "Fd-3m", "share_of_atoms": 0.057, "formation_energy_eV_per_atom": -0.142, "structure_is_from": "the Materials Project"}], "energy_above_that_mixture_meV_per_atom": 38}, "notes_on_the_results": {"notes": ["The formation energy is relative to double hcp La, hcp Y (ferromagnetic in r²SCAN+rVV10, unlike the real metal; the moments lower that metal by about 40 meV per Y atom), hcp Mg and O₂ molecules.", "No lower state came from starting with parallel or opposed spins. The first, coarse run had moments, which died in the relaxation."], "on_the_method": {"known_error": "On compounds with a large volume per atom in our tests, it missed measured formation enthalpies by 0.06 eV per atom and volumes by 1.7% on average. Its competing phases and elements may have used any of our builds. Put on one zero, their energies agreed within 0.13 meV per atom in nine of ten, but about one magnetic run in fifty ended in another state."}}, "run_times": {"relaxation_and_ground_state": ["The learned potential PET-MAD, first guess at the structure, which DFT may not use (5 atoms): 13 s on 4 vCPUs (AMD EPYC).", "r²SCAN+rVV10 single point, 15 runs: from 6 s (5 atoms, 250 k-points, light settings) to 19 s (10 atoms, 5×5×5 k-mesh, spin-polarised, light settings) on 4 vCPUs (AMD EPYC), summing to 3.3 min.", "r²SCAN+rVV10 single point, 2 runs (10 atoms, spin-polarised, light settings): 8 s (5×5×5 k-mesh) and 14 s (128 k-points) on 16 vCPUs (AMD EPYC).", "r²SCAN+rVV10 relaxation, 2 runs (5 atoms, 288 k-points, spin-polarised, 5 steps): 11 to 13 s each on 16 vCPUs (AMD EPYC).", "r²SCAN+rVV10 single point with band energies (5 atoms, 360 k-points, bands at 165 k-points): 12 s on 4 vCPUs (AMD EPYC).", "Together these used 27 vCPU-minutes."]}}